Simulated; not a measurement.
{"formula": "Li3N", "space_group": "P6/mmm", "property": "orbital make-up of the electronic states", "method": {"name": "r²SCAN, with Löwdin's projections of the states", "program": "our DFT code", "known_error": "In our tests on 61 crystals, our DFT code and VASP agreed within 0.05 eV on a centre and 1 point on a share nine times in ten, but another choice of orbitals often changes a share by 10 to 60% of itself, and typically moves a centre by 0.1 eV, or by 0.3 for an early metal's d and 0.7 for a metal's p."}, "notes": ["Our DFT code projects the states on free atoms' orbitals, made orthogonal by Löwdin's method, and our own script averages over energy, so counts and shares are approximate.", "A shell's centre is the mean energy of the middle 80% of its filled states, over all its element's atoms, and its marks are the means around their 10% and 90% points. Its count includes its share of the bonds, so a formally empty shell has one too.", "What a shell has below the lowest energy that is counted, as in the 2s bands of N, O and F, is left out, so its count can be short.", "Energies are from the valence-band top, and states are counted down to −12 eV. A shell may have gaps between its marks, so its centre is a mean and needn't be a level. Weight in a distant band can pull a mark far out, and the centre too.", "The shares of the highest filled and the lowest empty state are means over any states that are degenerate with them. Those within 0.3 eV can differ, since a flatter band nearby can outweigh that state.", "The remaining notes are on the crystal's structure and ground state.", "The gap in r²SCAN is typically 20 to 30% too narrow, by our tests."], "caution": "Some of these results are doubtful; see the notes after them.", "structure": {"cell": {"a": 3.61, "c": 3.856}, "sites": [["Li", "1a", 0, 0, 0], ["Li", "2d", "1/3", "2/3", 0.5], ["N", "1b", 0, 0, 0.5]], "relaxed_in": "r²SCAN", "starting_structure": "a measured one from the Crystallography Open Database"}, "values": {"filled_shells": {"N 2p": {"electrons_per_atom": 4.9, "centre_eV": -1.11, "lower_mark_eV": -1.9, "upper_mark_eV": -0.5}}, "shares_within_0.3_eV_of_the_valence_band_top_percent": {"N 2p": 95, "the rest": 5}, "shares_within_0.3_eV_of_the_conduction_band_bottom_percent": {"N 2p": 4, "the rest": 96}, "shares_of_the_highest_filled_state_percent": {"N 2p": 97, "the rest": 3}, "shares_of_the_lowest_empty_state_percent": {"the rest": 100}}, "ground_state": {"method": "r²SCAN", "program": "our DFT code", "energy_above_hull_meV_per_atom": 0, "magnetic_order": "none"}, "notes_on_the_results": {"notes": ["The rest of the states lies in shells that aren't named, such as most elements' outer s, or in no orbital, as between the atoms. At the conduction-band bottom it is so large that the named shells are a poor description. Most metals' empty p shells aren't projected on, so their neighbours' counts and shares take in part of that weight."]}, "run_times": {"this_property": ["Our DFT code, r²SCAN single point with density of states (4 atoms, 448 k-points, 4,860-point k-mesh for the density of states): 3 s on 4 vCPUs (AMD EPYC)."]}}